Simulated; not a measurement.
{"formula": "Y12Co6Si", "space_group": "Im-3", "property": "relaxed structure and formation energy", "method": {"name": "r²SCAN", "program": "dft", "known_error": "On magnetic metals in our tests, it missed measured formation enthalpies by 0.08 eV per atom and volumes by 2% on average. Its competing phases and elements may have used any of our builds. Put on one zero, their energies agreed within 0.13 meV per atom in nine of ten, but about one magnetic run in fifty ended in another state."}, "notes": ["A learned potential took the relaxation's first steps, and DFT finished it. No distortion of lower symmetry was looked for, except any that an order of spins or orbitals brings, so the crystal may be unstable against one.", "The hull is built from a list of measured and predicted phases of these elements, in the same method. Most of those were relaxed by a learned potential and then loosely by DFT, which in a few left the potential's cell as it was.", "In our tests the cohesive energies of 22 transition metals missed by 0.4 eV per atom on average, and a compound carries its elements' errors in proportion.", "The states at the Fermi level are averaged over about 0.1 eV.", "The formation energy is relative to hcp Y (ferromagnetic in r²SCAN, unlike the real metal; the moments lower that metal by about 40 meV per Y atom), ferromagnetic fcc Co (lower in r²SCAN than its usual form) and diamond Si.", "Our list of phases has no other structure of this formula, so none was compared.", "r²SCAN puts the magnetic metals Cr, Fe and Co too low in energy beside many of their compounds, so one that has been made can seem unstable, most of all where that element is among its competing phases. In our tests, the formation energies of CoSb, Co₂P, Zr₂Co, HfCo₂, FeGe, FeSi and Cr₃Si lay about 0.1 to 0.2 eV per atom above measured ones, but those of Pt's alloys with Cr or Fe (CrPt₃, FePt, FePt₃ and Fe₃Pt) lay about as far below.", "r²SCAN can give a metal moments that are too large, or that the real one lacks, and can choose the wrong order."], "structure": {"cell": {"a": 9.648}, "sites": [["Y", "24g", 0, 0.1926, 0.2995], ["Co", "12e", 0.1116, 0, 0.5], ["Si", "2a", 0, 0, 0]], "relaxed_in": "r²SCAN", "before_relaxation": {"source": "a calculated one from the Alexandria database", "space_group": "Im-3", "cell": {"a": 9.624}, "sites": [["Y", "24g", 0, 0.194, 0.2997], ["Co", "12e", 0.113, 0, 0.5], ["Si", "2a", 0, 0, 0]]}}, "values": {"formation_energy_eV_per_atom": -0.137, "energy_above_hull_meV_per_atom": 47, "cohesive_energy_eV_per_atom": 4.48, "band_gap_eV": 0.0, "states_at_fermi_level_per_eV_per_atom": 0.52, "unenhanced_sommerfeld_coefficient_mJ_per_K2_per_mol_of_atoms": 1.22, "density_g_per_cm3": 5.36, "volume_Å3_per_atom": 23.64, "magnetic_order": "ferrimagnetic", "kind_of_order_is_decided_in_this_method": true, "net_moment_μB_per_formula_unit": 0.54, "dimensions_of_bonding": 3, "is_polar": false, "nearest_neighbours_Å": {"Co–Co": 2.15, "Y–Co": 2.7, "Y–Si": 3.44}, "neighbours": {"Y": "4 Co (1 at 2.70, 2 at 2.89 and 1 at 3.48 Å), 1 Si at 3.44 Å and 8 Y (4 at 3.54 and 4 at 3.59 Å)", "Co": "1 Co at 2.15 Å and 8 Y (2 at 2.70, 4 at 2.89 and 2 at 3.48 Å)", "Si": "12 Y at 3.44 Å [icosahedron]"}, "lowest_mixture_of_other_formulas": [{"formula": "YCo", "space_group": "R-3m", "share_of_atoms": 0.632, "formation_energy_eV_per_atom": -0.116, "structure_is_from": "the Materials Project"}, {"formula": "Y", "share_of_atoms": 0.228}, {"formula": "Y5Si3", "space_group": "P6_3/mcm", "share_of_atoms": 0.14, "formation_energy_eV_per_atom": -0.784, "structure_is_from": "the Materials Project"}], "energy_above_that_mixture_meV_per_atom": 47}, "notes_on_the_results": {"notes": ["The relaxed crystal is itself among the listed phases, one from Alexandria."]}, "run_times": {"relaxation_and_ground_state": ["The learned potential PET-OMat, first guess at the structure, which DFT may not use (19 atoms): 10 s on 4 vCPUs (AMD EPYC).", "r²SCAN single point, 2 runs (19 atoms): 15 s (5×5×5 k-mesh, light settings) and 18 s (3×3×3 k-mesh, spin-polarised) on 4 vCPUs (AMD EPYC).", "r²SCAN single point, 10 runs (spin-polarised): from 10 s (19 atoms, 5×5×5 k-mesh, light settings) to 75 s (38 atoms, 108 k-points) on 16 vCPUs (AMD EPYC), summing to 5.4 min.", "r²SCAN relaxation, 4 runs: from 10 s (19 atoms, 5×5×5 k-mesh, 5 steps) to 57 s (38 atoms, 54 k-points, spin-polarised, 5 steps) on 16 vCPUs (AMD EPYC), summing to 1.7 min.", "r²SCAN single point with band energies, 2 runs (19 atoms, 6×6×6 k-mesh, spin-polarised): 26 s (bands at 35 k-points) and 34 s (bands at 45 k-points) on 16 vCPUs (AMD EPYC).", "Together these used 2.2 vCPU-hours."]}}